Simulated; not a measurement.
{"formula": "Rh6Sn5B2", "space_group": "P-62m", "property": "surface energy and work function", "of": {"face": "(1 0 -1 0)", "termination": "Sn, with Sn at 0.40 Å and 2 Rh at 0.86 Å beneath it as cut"}, "method": {"name": "r²SCAN on a slab", "program": "dft", "known_error": "In our r²SCAN tests, work functions were 0.2 eV too low on average and up to 0.7 (37 faces of 16 crystals), and five elements' mean surface energies within 21% of measurement; compounds' are untested."}, "notes": ["The surface stress is rough: in our test on one face of a metal, it went from 0.8 to 1.9 N/m with the mesh and the thickness.", "The slab is bare and stoichiometric. A learned potential (PET-OMat) chose its cut and starting positions, from which r²SCAN relaxed it. A reconstruction may have been missed, and no other thickness was tried.", "The values leave out spin–orbit coupling."], "values": {"surface_energy_J_per_m2": 1.22, "work_function_eV": 4.6, "tensile_surface_stress_averaged_over_directions_N_per_m": 0.2, "outer_atoms_move_out_from_slab_middle_A": {"Sn": 0.15}}, "structure": {"cell": {"a": 6.603, "c": 5.582}, "sites": [["Rh", "6i", 0.2523, 0, 0.2471], ["Sn", "2c", "1/3", "2/3", 0], ["Sn", "3g", 0.5971, 0, 0.5], ["B", "1a", 0, 0, 0], ["B", "1b", 0, 0, 0.5]], "relaxed_in": "r²SCAN", "starting_structure": "a measured one from the Crystallography Open Database", "slab": {"atoms": 26, "thickness_A": 11.4, "surface_cell": {"a": 5.58, "b": 6.6, "gamma": 90.0}}}, "ground_state": {"method": "r²SCAN", "program": "dft", "energy_above_hull_meV_per_atom": 0, "magnetic_order": "none"}, "notes_on_the_results": {"notes": ["The cut breaks 21.7 Rh–Sn (2.68 to 2.87 Å) bonds per nm², besides 10.9 Sn–Sn (3.44 Å) contacts, for the two new faces together."]}, "run_times": {"this_property": ["The learned potential PET-OMat, first guess at the structure, which DFT may not use (13 atoms): 8 s on 4 vCPUs (AMD EPYC).", "The learned potential PET-OMat, screening and relaxations of candidate slabs, 3 runs (at most 112 atoms): from 48 s (1 face) to 2.1 min (12 faces) on 16 vCPUs, summing to 4.5 min.", "r²SCAN relaxation in a fixed cell, 5 runs (cell with vacuum): from 21 s (26 atoms, 36 k-points, 4 steps) to 3.1 min (104 atoms, 14 k-points, 5 steps) on 16 vCPUs (AMD EPYC), summing to 7.3 min.", "r²SCAN single point, 10 runs: from 12 s (13 atoms, 972 k-points) to 3.1 min (104 atoms, 30 k-points, cell with vacuum) on 16 vCPUs (AMD EPYC), summing to 13 min.", "Together these used 6.6 vCPU-hours.", "These runs were for 5 cuts of its faces together."]}}